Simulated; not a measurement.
{"formula": "La2YInO6", "space_group": "P2_1/c", "property": "infrared spectrum", "method": {"name": "r²SCAN, from the harmonic vibrations at Γ and the Born charges", "program": "dft", "known_error": "In our tests of r²SCAN on 200 measured infrared and Raman lines of 41 crystals, half of the frequencies were within 1.6% and nine in ten within 7%, soft ones worst, but no intensity was compared with a measurement."}, "notes": ["By symmetry, the optical modes are 12Ag + 12Bg, seen in Raman spectra alone; and 17Au + 16Bu, seen in infrared spectra alone.", "Only a few kinds of bond are examined in naming a mode's motion, so it may also stretch others.", "The lines are at their harmonic, transverse frequencies. Stability away from Γ wasn't calculated. Intensities are areas, averaged over directions and for a mole of the formula as it's written. A relative one has the largest as 100, and is null where symmetry forbids the line. Brackets give the direction of the field that is absorbed. Only the main shares of the kinetic energy are given.", "The remaining notes are on the crystal's structure and ground state.", "The gap in r²SCAN is typically 20 to 30% too narrow, by our tests."], "caution": "Some of these results are doubtful; see the notes after them.", "values": {"infrared_active_lines": 33, "strongest_line_cm-1": 331, "its_intensity_km_per_mol": 1392, "total_intensity_km_per_mol": 8998, "highest_polar_longitudinal_frequency_cm-1": 611, "lines": [{"frequency_cm-1": 78, "symmetry": "Au (∥ b)", "relative_intensity": 0, "raman_active": false, "kinetic_energy": "La 56%, O 23%"}, {"frequency_cm-1": 91, "symmetry": "Au (∥ b)", "relative_intensity": 4, "raman_active": false, "kinetic_energy": "La 66%, In 16%"}, {"frequency_cm-1": 95, "symmetry": "Bu (⊥ b)", "relative_intensity": 30, "raman_active": false, "kinetic_energy": "O 54%, La 17%, Y 16%"}, {"frequency_cm-1": 99, "symmetry": "Ag", "relative_intensity": null, "raman_active": true, "kinetic_energy": "La 90%"}, {"frequency_cm-1": 100, "symmetry": "Bu (⊥ b)", "relative_intensity": 4, "raman_active": false, "kinetic_energy": "La 68%, In 16%"}, {"frequency_cm-1": 105, "symmetry": "Ag", "relative_intensity": null, "raman_active": true, "kinetic_energy": "La 92%"}, {"frequency_cm-1": 108, "symmetry": "Bg", "relative_intensity": null, "raman_active": true, "kinetic_energy": "La 97%"}, {"frequency_cm-1": 112, "symmetry": "Bg", "relative_intensity": null, "raman_active": true, "kinetic_energy": "La 59%, O 41%"}, {"frequency_cm-1": 116, "symmetry": "Ag", "relative_intensity": null, "raman_active": true, "kinetic_energy": "La 61%, O 39%"}, {"frequency_cm-1": 121, "symmetry": "Au (∥ b)", "relative_intensity": 0, "raman_active": false, "kinetic_energy": "La 37%, In 30%, O 17%"}, {"frequency_cm-1": 132, "symmetry": "Bu (⊥ b)", "relative_intensity": 12, "raman_active": false, "kinetic_energy": "In 42%, La 24%, Y 23%"}, {"frequency_cm-1": 138, "symmetry": "Bu (⊥ b)", "relative_intensity": 39, "raman_active": false, "kinetic_energy": "La 38%, O 32%, In 23%"}, {"frequency_cm-1": 141, "symmetry": "Au (∥ b)", "relative_intensity": 1, "raman_active": false, "kinetic_energy": "In 65%, Y 18%"}, {"frequency_cm-1": 147, "symmetry": "Bg", "relative_intensity": null, "raman_active": true, "kinetic_energy": "La 97%"}, {"frequency_cm-1": 151, "symmetry": "Au (∥ b)", "relative_intensity": 24, "raman_active": false, "kinetic_energy": "La 45%, In 28%"}, {"frequency_cm-1": 174, "symmetry": "Bg", "relative_intensity": null, "raman_active": true, "kinetic_energy": "O 69%, La 31%"}, {"frequency_cm-1": 180, "symmetry": "Au (∥ b)", "relative_intensity": 5, "raman_active": false, "kinetic_energy": "O 46%, Y 36%, In 15%"}, {"frequency_cm-1": 183, "symmetry": "Au (∥ b)", "relative_intensity": 6, "raman_active": false, "kinetic_energy": "O 49%, Y 29%, In 20%"}, {"frequency_cm-1": 195, "symmetry": "Bu (⊥ b)", "relative_intensity": 22, "raman_active": false, "kinetic_energy": "In 53%, O 24%, Y 21%"}, {"frequency_cm-1": 201, "symmetry": "Ag", "relative_intensity": null, "raman_active": true, "kinetic_energy": "O 61%, La 39%"}, {"frequency_cm-1": 203, "symmetry": "Bu (⊥ b)", "relative_intensity": 21, "raman_active": false, "kinetic_energy": "Y 49%, In 28%, O 18%"}, {"frequency_cm-1": 218, "symmetry": "Bu (⊥ b)", "relative_intensity": 32, "raman_active": false, "kinetic_energy": "O 50%, In 27%"}, {"frequency_cm-1": 226, "symmetry": "Au (∥ b)", "relative_intensity": 0, "raman_active": false, "kinetic_energy": "Y 38%, In 30%, O 30%"}, {"frequency_cm-1": 233, "symmetry": "Au (∥ b)", "relative_intensity": 11, "raman_active": false, "kinetic_energy": "O 53%, Y 22%, In 18%"}, {"frequency_cm-1": 240, "symmetry": "Bu (⊥ b)", "relative_intensity": 8, "raman_active": false, "kinetic_energy": "Y 59%, In 23%"}, {"frequency_cm-1": 242, "symmetry": "Bg", "relative_intensity": null, "raman_active": true, "kinetic_energy": "O 97%"}, {"frequency_cm-1": 245, "symmetry": "Au (∥ b)", "relative_intensity": 93, "raman_active": false, "kinetic_energy": "O 52%, Y 34%"}, {"frequency_cm-1": 245, "symmetry": "Ag", "relative_intensity": null, "raman_active": true, "kinetic_energy": "O 87%"}, {"frequency_cm-1": 254, "symmetry": "Bu (⊥ b)", "relative_intensity": 9, "raman_active": false, "kinetic_energy": "Y 40%, O 27%, La 21%"}, {"frequency_cm-1": 261, "symmetry": "Ag", "relative_intensity": null, "raman_active": true, "kinetic_energy": "O 97%"}, {"frequency_cm-1": 269, "symmetry": "Au (∥ b)", "relative_intensity": 2, "raman_active": false, "kinetic_energy": "Y 31%, O 27%, La 24%"}, {"frequency_cm-1": 292, "symmetry": "Bg", "relative_intensity": null, "raman_active": true, "kinetic_energy": "O 98%"}, {"frequency_cm-1": 304, "symmetry": "Bu (⊥ b)", "relative_intensity": 27, "raman_active": false, "kinetic_energy": "O 76%"}, {"frequency_cm-1": 308, "symmetry": "Au (∥ b)", "relative_intensity": 2, "raman_active": false, "kinetic_energy": "O 89%"}, {"frequency_cm-1": 309, "symmetry": "Bu (⊥ b)", "relative_intensity": 73, "raman_active": false, "kinetic_energy": "O 87%"}, {"frequency_cm-1": 321, "symmetry": "Bg", "relative_intensity": null, "raman_active": true, "kinetic_energy": "O 92%"}, {"frequency_cm-1": 331, "symmetry": "Bu (⊥ b)", "relative_intensity": 100, "raman_active": false, "kinetic_energy": "O 88%"}, {"frequency_cm-1": 346, "symmetry": "Au (∥ b)", "relative_intensity": 19, "raman_active": false, "kinetic_energy": "O 88%"}, {"frequency_cm-1": 358, "symmetry": "Ag", "relative_intensity": null, "raman_active": true, "kinetic_energy": "O 99%"}, {"frequency_cm-1": 370, "symmetry": "Ag", "relative_intensity": null, "raman_active": true, "kinetic_energy": "O 100%"}, {"frequency_cm-1": 378, "symmetry": "Bg", "relative_intensity": null, "raman_active": true, "kinetic_energy": "O 99%"}, {"frequency_cm-1": 386, "symmetry": "Ag", "relative_intensity": null, "raman_active": true, "kinetic_energy": "O 100%"}, {"frequency_cm-1": 424, "symmetry": "Ag", "relative_intensity": null, "raman_active": true, "kinetic_energy": "O 100%", "motion": "stretches Y–O and In–O"}, {"frequency_cm-1": 429, "symmetry": "Au (∥ b)", "relative_intensity": 5, "raman_active": false, "kinetic_energy": "O 95%", "motion": "stretches In–O and Y–O"}, {"frequency_cm-1": 441, "symmetry": "Bu (⊥ b)", "relative_intensity": 2, "raman_active": false, "kinetic_energy": "O 97%"}, {"frequency_cm-1": 442, "symmetry": "Bg", "relative_intensity": null, "raman_active": true, "kinetic_energy": "O 100%", "motion": "stretches In–O and Y–O"}, {"frequency_cm-1": 450, "symmetry": "Ag", "relative_intensity": null, "raman_active": true, "kinetic_energy": "O 100%", "motion": "stretches Y–O and In–O"}, {"frequency_cm-1": 453, "symmetry": "Bu (⊥ b)", "relative_intensity": 19, "raman_active": false, "kinetic_energy": "O 97%", "motion": "stretches In–O and Y–O"}, {"frequency_cm-1": 478, "symmetry": "Au (∥ b)", "relative_intensity": 6, "raman_active": false, "kinetic_energy": "O 90%", "motion": "stretches Y–O"}, {"frequency_cm-1": 480, "symmetry": "Bu (⊥ b)", "relative_intensity": 2, "raman_active": false, "kinetic_energy": "O 95%", "motion": "stretches In–O and Y–O"}, {"frequency_cm-1": 480, "symmetry": "Au (∥ b)", "relative_intensity": 43, "raman_active": false, "kinetic_energy": "O 95%", "motion": "stretches In–O and Y–O"}, {"frequency_cm-1": 483, "symmetry": "Bg", "relative_intensity": null, "raman_active": true, "kinetic_energy": "O 100%"}, {"frequency_cm-1": 492, "symmetry": "Au (∥ b)", "relative_intensity": 0, "raman_active": false, "kinetic_energy": "O 95%", "motion": "stretches In–O and Y–O"}, {"frequency_cm-1": 511, "symmetry": "Bu (⊥ b)", "relative_intensity": 21, "raman_active": false, "kinetic_energy": "O 96%", "motion": "stretches In–O and Y–O"}, {"frequency_cm-1": 556, "symmetry": "Bg", "relative_intensity": null, "raman_active": true, "kinetic_energy": "O 97%", "motion": "stretches Y–O and In–O"}, {"frequency_cm-1": 608, "symmetry": "Bg", "relative_intensity": null, "raman_active": true, "kinetic_energy": "O 100%", "motion": "stretches In–O and Y–O"}, {"frequency_cm-1": 611, "symmetry": "Ag", "relative_intensity": null, "raman_active": true, "kinetic_energy": "O 100%", "motion": "stretches In–O and Y–O"}]}, "structure": {"cell": {"a": 5.806, "b": 6.017, "c": 10.169, "beta": 124.36}, "sites": [["La", "4e", 0.2668, 0.0516, 0.7508], ["Y", "2a", 0, 0, 0], ["In", "2d", 0.5, 0, 0.5], ["O", "4e", 0.1321, 0.0521, 0.254], ["O", "4e", 0.2645, 0.6943, 0.0646], ["O", "4e", 0.3742, 0.1995, 0.0643]], "relaxed_in": "r²SCAN", "starting_structure": "a calculated one from the Alexandria database"}, "ground_state": {"method": "r²SCAN", "program": "dft", "energy_above_hull_meV_per_atom": 13, "magnetic_order": "none"}, "notes_on_the_results": {"notes": ["The second strongest line, at 245 cm⁻¹, is 93% as strong as the strongest, so a small error could make them change places.", "The Born charges, as means over directions and each element's atoms, are 4.11 for La, 3.89 for Y, 3.41 for In and −2.59 for O. A line's dipole needn't follow from the mean Born charges, since their principal values run from −3.15 to −2.03 for O."]}, "run_times": {"this_property": ["r²SCAN DFPT Γ-point phonons, permittivity and Born charges with their ground state (20 atoms, 36 k-points, further k-points of its own for the field's response): 52 s on 16 vCPUs (Intel Xeon)."]}}